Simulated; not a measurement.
{"formula": "Nb2Fe3Rh", "space_group": "P6_3/mmc", "property": "optical response and colour of a metal", "method": {"name": "r²SCAN", "program": "dft", "known_error": "In our tests on 21 metals, its reflectance near 633 nm missed the measured one by 4 percentage points in the median, but by 19 to 28 in copper, TiN and AuAl₂, and in an earlier test by 38 in VN."}, "notes": ["The spectrum is that of independent particles, without local fields or spin–orbit coupling. The free electrons' damping isn't calculated, but taken as 0.1 eV. The transitions between bands are smeared by 0.1 eV, and their lifetimes, which would smooth peaks and dips, are left out.", "A reflectance is a flat surface's at normal incidence, and the colour is that of its mirror reflection in daylight. They and ε are means over polarisations. The film is free-standing and has that mean ε, and the sunlight is AM1.5G. The sphere is far smaller than the wavelength, and a value for a range is a mean over photon energy.", "These are the figures of the magnetic order that is given, and can change much with that order. The plasma energy and colour can be far off if the moments are false.", "The lowest plasmon is taken as the first energy at which ε₁ rises through zero with an ε₂ under 2, or under 5 if that zero is sharp. The strongest peak of energy loss can lie far higher. Over 8 eV ε₁ often grazes zero, so the plasmon can be many eV wide, and another zero could have counted. Its energy hasn't been tested against measurement.", "The remaining notes are on the crystal's structure and ground state.", "r²SCAN puts the magnetic metals Cr, Fe and Co too low in energy beside many of their compounds, so one that has been made can seem unstable, most of all where that element is among its competing phases.", "r²SCAN can give a metal moments that are too large, or that the real one lacks, and can choose the wrong order."], "structure": {"cell": {"a": 4.918, "c": 8.134}, "sites": [["Nb", "4f", "1/3", "2/3", 0.0574], ["Fe", "6h", 0.8269, 0.6538, 0.25], ["Rh", "2a", 0, 0, 0]], "relaxed_in": "r²SCAN", "starting_structure": "a calculated one from the Alexandria database"}, "values": {"unscreened_plasma_energy_of_free_electrons_eV": 2.33, "least_unscreened_plasma_energy_over_polarisations_eV": 1.87, "polarisation_of_plasmon_and_onset": "across c", "lowest_plasmon_eV": 9.68, "interband_onset_eV": null, "reflectance_percent": {"450 nm": 57, "550 nm": 60, "633 nm": 61, "650 nm": 62}, "permittivity_at_633_nm": {"ε1": -3.2, "ε2": 28}, "interband_ε2": {"0.5 eV": 133, "0.75 eV": 92, "1 eV": 56, "1.25 eV": 45, "1.5 eV": 39, "2 eV": 28, "3 eV": 21, "5 eV": 9.5}, "plasmonic_quality_−ε1/ε2_at_633_nm": 0.11, "colour_CIELAB": {"L*": 82, "a*": 1, "b*": 2, "C*": 2}, "sunlight_absorbed_by_an_opaque_piece_percent": 35, "daylight_through_a_10_nm_film_percent": 16, "width_of_hyperbolic_range_eV": 0.0, "absorption_of_a_small_sphere_in_water_um2_per_um3": {"400 to 700 nm": 11, "700 to 1350 nm": 3.5}, "mean_interband_ε2_from_800_to_2500_nm": 67}, "ground_state": {"method": "r²SCAN", "program": "dft", "energy_above_hull_meV_per_atom": 59, "magnetic_order": "antiferromagnetic"}, "notes_on_the_results": {"notes": ["The free electrons' plasma energy is 2.33 eV (2.5 across c and 1.9 along c). The plasmon is given for light polarised across c, where the crystal conducts best. With the transitions between bands, the lowest plasmon lies at 9.68 eV, where that polarisation's ε₁ rises through zero and ε₂, with the free electrons' part, is 1.7.", "For light polarised across c, the ε₂ of the transitions between bands is already over 1 at 0.3 eV, the lowest energy that is looked at, so no onset is given. A clear window, in which it stays under 1 just above the plasmon, is looked for only where the plasmon lies under 5 eV.", "The absorption of a small sphere of it in water has no strong, clear peak between 0.5 and 5 eV, but rises to 54 μm² per μm³ by 5 eV. The sphere's plasmon needs ε₁ near −3.5 and a small ε₂.", "From 0.32 eV to 0.79 eV, ε₁ is negative for one polarisation and positive for another, and that is the widest of several such stretches. But to count as hyperbolic it has to be larger in size than ε₂ in both, and no such range is 0.05 eV wide. Within that stretch it comes nearest at 0.68 eV, where ε is −25 + 106i across c and 24 + 99i along c."]}, "run_times": {"this_property": ["r²SCAN single point with independent-particle optics (12 atoms, 600 k-points, 206 bands, k·p interpolation between the k-points, spin-polarised): 78 s on 16 vCPUs (AMD EPYC)."]}}